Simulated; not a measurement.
{"material": "amorphous Ge₃₇As₁₄Te₂₉Se₂₀", "family": "selector and phase-change alloys", "design": {"base": "Ge", "second": "Te", "second_percent": 29, "third": "As", "third_percent": 14, "fourth": "Se", "fourth_percent": 20}, "nominal_atomic_percent": {"As": 14.0, "Ge": 37.0, "Se": 20.0, "Te": 29.0}, "method": "A learned potential (a NEP) cooled 6 melts of about 100 atoms (starting temperature 1200 K) at 0.7 K/ps, under 0.3 GPa, and another, PET-MAD, annealed them. r²SCAN+rVV10 then relaxed each glass's atoms and volume at 0 K. The melts were cooled under a load, which was chosen to bring six trial glasses near their measured densities. So fast a quench leaves more disorder than a real glass has, and the composition may really crystallise or unmix. VASP then calculated the cells in r²SCAN+rVV10 at one k-point, without spin. A cell counts as relaxed if no force is over 0.15 eV/Å. A learned potential proposes how the ions follow a strain or a field, and directions in which it slides are pinned. That can leave one cell's modulus a fifth too high. The moduli are Voigt's averages, an upper bound. Neighbours are counted within 0.4 Å of the sum of their covalent radii but not across four-membered rings, and their means are over the atoms. The mean bond length averages each kind of bond's median. The formation energy is from the elements' crystals and molecules, whose runs had their own cutoff and k-meshes, with no correction. The electrons' responses are plain r²SCAN's. The spectrum is of independent electrons on a finer mesh, with the empty bands raised by HSE06's shift. Tauc's line is fitted where α is 100,000 to 400,000 per cm. The index is at 1550 nm, from that spectrum alone. The index leaves out the defects' absorption, below the Tauc gap or under 0.25 eV in r²SCAN. A nearly gapless cell's index can be a fifth from the others'.", "check_against_measurements": {"summary": "Against measurements on chalcogenide films and glasses, this method's mean error, and its root-mean-square error in a change, were: density 3% low and 4% (32 cases, and 1 with no value); Young's modulus 14% low and 20% (32 cases); index 7% high and 11% (18 cases); dielectric constant κ 4% high and 24% (8 cases, and 2 with no value); Tauc gap 22% low and 29% (27 cases). Over amorphous materials of all sorts, they were 1% high and 2% for 50 bond lengths, and 1% high and 13% for 53 coordination numbers. Between like materials the Tauc gap did no better than predicting no change. There were too few cases to judge dielectric constant κ. No formation energy or thermal conductivity was compared.", "properties": {"density": {"bar": "met", "least_change_taken_as_resolved": "10%"}, "Young's modulus": {"bar": "missed, with an error in a change of 20%, against a bar of 13% and 44% for predicting no change", "least_change_taken_as_resolved": "22%"}, "refractive index": {"bar": "missed, with an error in a change of 11%, against a bar of 3.5% and 22% for predicting no change", "least_change_taken_as_resolved": "13%"}, "mean bond length": {"bar": "missed, with an error in a change of 2.7% among films, against a bar of 2% and 22% for predicting no change", "least_change_taken_as_resolved": "4%"}, "mean coordination number": {"bar": "missed, with an error in a change of 13% (15% among films), against a bar of 10% and 69% for predicting no change", "least_change_taken_as_resolved": "17%"}}, "failed": {"Tauc gap, between like materials": "an error in a change of 29%, against a bar of 9% and 24% for predicting no change"}}, "remarks": ["Tauc's line is fitted to the cells' mean r²SCAN spectrum of independent electrons, raised by that much, where α is 100,000 to 400,000 cm⁻¹."], "density_g_per_cm3": {"mean": 5.071, "standard_error": 0.03, "cells": 6}, "youngs_modulus_gpa": {"mean": 26.341, "standard_error": 1.521, "cells": 6}, "refractive_index": {"mean": 3.948, "standard_error": 0.103, "cells": 4}, "static_dielectric_constant": {"mean": 20.45, "standard_error": 1.471, "cells": 4}, "tauc_gap_ev": {"mean": 0.7, "standard_error": 0.033, "cells": 4}, "mean_coordination": {"mean": 2.863, "standard_error": 0.016, "cells": 6}, "mean_bond_length_angstrom": {"mean": 2.551, "standard_error": 0.004, "cells": 6}, "formation_energy_ev_per_atom": {"mean": -0.011, "standard_error": 0.002, "cells": 6}, "reuss_lower_bound_on_youngs_modulus_gpa": 24.239, "neighbours": {"As": {"As": {"number": 0.929, "median_distance_angstrom": 2.487}, "Ge": {"number": 1.333, "median_distance_angstrom": 2.491}, "Se": {"number": 0.226, "median_distance_angstrom": 2.426}, "Te": {"number": 0.607, "median_distance_angstrom": 2.65}}, "Ge": {"As": {"number": 0.505, "median_distance_angstrom": 2.491}, "Ge": {"number": 0.532, "median_distance_angstrom": 2.535}, "Se": {"number": 1.081, "median_distance_angstrom": 2.42}, "Te": {"number": 1.495, "median_distance_angstrom": 2.662}}, "Se": {"As": {"number": 0.158, "median_distance_angstrom": 2.426}, "Ge": {"number": 2.0, "median_distance_angstrom": 2.42}}, "Te": {"As": {"number": 0.293, "median_distance_angstrom": 2.65}, "Ge": {"number": 1.908, "median_distance_angstrom": 2.662}, "Te": {"number": 0.069, "median_distance_angstrom": 2.813}}}, "spectrum": {"note": "Near and below the gap it includes the defect states that so fast a quench leaves.", "photon_energy_ev": [0.2, 0.7, 1.2, 1.7, 2.2, 2.7, 3.2, 3.7], "epsilon_2": [0.0, 0.67, 4.41, 8.065, 10.31, 11.104, 12.228, 12.832]}, "notes_on_the_results": {"remarks": ["HSE06's highest filled and lowest empty levels at Γ, which may be a defect's, lie 0.76, 1.00, 0.65, 1.07 eV apart in the cells. It puts the six levels on each side of the gap 0.34 eV further apart, on average, than r²SCAN does.", "The cells' own indices are 4.108, 3.910, 4.098, 3.664, and those cells' mean density is 5.039 g/cm³.", "These cells' mean spectrum absorbs at the index's wavelength (α is about 20,000 cm⁻¹), so that figure is the real part."]}, "run_times": ["melt and quench on a learned NEP in LAMMPS, and an anneal on PET-MAD-S 1.6, 6 runs (100 atoms): 1,151 to 1,522 s each on 4 vCPUs (AMD EPYC).", "r²SCAN+rVV10 relaxation in VASP, 6 runs (100 atoms): 358 to 1,002 s each on 16 vCPUs (AMD EPYC, Intel Xeon).", "r²SCAN response to a field in VASP, 4 runs (100 atoms): 1,507 to 4,829 s each on 16 vCPUs (AMD EPYC, Intel Xeon).", "r²SCAN+rVV10 force constants in VASP, 4 runs (100 atoms): 490 to 792 s each on 16 vCPUs (AMD EPYC).", "r²SCAN+rVV10 elastic constants in VASP, 6 runs (100 atoms): 626 to 1,110 s each on 16 vCPUs (AMD EPYC, Intel Xeon).", "HSE06 levels in VASP, 4 runs (100 atoms): 219 to 263 s each on 16 vCPUs (AMD EPYC).", "r²SCAN optical spectrum in VASP, 4 runs (100 atoms): 426 to 732 s each on 16 vCPUs (AMD EPYC)."]}